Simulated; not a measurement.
{"material": "amorphous SiO₂/largely crystalline HfO₂ with an oxide layer of Cs", "family": "dipole layers between amorphous silica and largely crystalline hafnia", "design": {"dopant": "Cs", "codopant": null, "share": 50}, "added_cations_1e14_per_cm2": {"Cs": 7.26}, "method": "Learned potentials made this structure. NEP89 quenched the two films, and PET-MAD relaxed them, and then, with every mass set to 25 u, melted the middle of the stack at 5000 K, held it at 3200 K for 4.5 ps, cooled it to 1400 K in 9 ps and then to 100 K, and relaxed it. r²SCAN at 500 eV (PAW, Γ point, dipole correction) then relaxed it for up to 12 steps, towards 0.12 eV/Å. Atoms tagged 0 stayed where the potentials put them, and those tagged 2 moved as one body. The undoped stacks' and crystalline oxides' values were calculated beforehand in the DFT code, with the same PAW files. A threshold shift is the vacuum step of a blank, which is the same stack with a layer of HfO₂, less this stack's.", "check_against_measurements": "This method missed its check: for six elements, differences between mean shifts were 0.32 V off, where 0.25 was allowed and predicting no change gives 0.44. That supports a large change's direction, and not its size. The other quantities are unchecked. No measured shift was compared for Cs.", "limits": "There is no silicon channel, gate metal or fixed charge, and the layer was put at the interface by hand. The potentials have no explicit long-range electrostatics. PET-MAD's energies favour large dipoles more than r²SCAN's do, so it probably exaggerates differences between layers. The slab's free faces can set its gap. The melt's height is fixed by an assumed volume for each oxide, which the added thickness mostly repeats.", "note": "This is one small glass. Its step scatters from glass to glass by 0.6 to 1.2 V, depending on the layer, so only the mean of many is a prediction. A state's shares are as the DFT code divides it among the atoms, and another division would give other shares.", "zero_of_the_shifts": "The blank only adds HfO₂ to HfO₂, which should shift nothing, yet its vacuum step lies 0.26 ± 0.05 V from that of the stack with no layer, for an unknown cause. So the zero of these shifts is unsure by about that much, and those from the blank were mostly more negative than the measured ones.", "threshold_shift_of_all_cells_V": {"mean": -2.41, "standard_error": 0.131, "cells": 118, "mean_from_the_stack_with_no_layer": -2.133}, "r2SCAN": {"vacuum_step_hafnia_less_silica_eV": -1.669, "slab_gap_eV": 2.488, "highest_filled_state_shares": {"O": 0.92, "Si": 0.05, "Hf": 0.0, "Cs": 0.03}, "lowest_empty_state_shares": {"O": 0.42, "Si": 0.0, "Hf": 0.53, "Cs": 0.05}, "threshold_shift_V": 0.567, "largest_force_left_eV_per_angstrom": 0.098, "dopants": {"Cs": {"effective_coordination_number": 6.08, "oxygen_bond_angstrom": 3.136, "share_of_its_oxygens_on_Si": 0.54, "share_of_its_oxygens_on_Hf": 0.46}}, "Si_O_Si_bridges": 46, "oxygens_on_one_Si": 4, "O_O_bonds": 0}, "structure_from_the_learned_potentials": {"cell_angstrom": [10.5, 10.5, 30.0], "elements": "O Si O Si O O Si Si O Si O Si O O O O Si O O O O Si Si O O O Si O O O O O Si O O O O Si O O O O Si O O Si Si Si O O O Si O O Si O O O O O O Si Si O O O O O Si Si Si Si O O O O O Hf O Hf O Hf O O O O Hf O O O Hf O O O Hf Hf O O O O O Hf O O O Hf O O O O O Hf Hf Hf Hf Hf Hf O O Hf O O O O Hf Hf O Hf O O Hf O Hf O O O O Hf Hf Hf O O O O Cs Cs Cs O Cs Cs O O Cs Cs O Cs", "tags": "110001111000001110101000011001101010100010010100000011001001111111111100121211121111221212211211111221221222122112122122212212122222111122121211111111111111", "positions_angstrom": [[3.142, 0.123, 12.469], [7.173, 10.486, 11.499], [5.775, 4.204, 5.295], [0.482, 7.724, 5.939], [7.397, 4.171, 7.305], [2.735, 3.67, 9.702], [4.387, 9.91, 11.745], [5.197, 7.087, 12.188], [5.639, 0.405, 11.865], [7.151, 4.893, 5.858], [1.87, 5.605, 8.174], [2.647, 4.184, 8.184], [4.549, 8.046, 6.196], [10.038, 4.964, 7.17], [7.231, 2.58, 9.396], [7.049, 5.295, 10.284], [6.319, 6.562, 9.566], [0.224, 9.252, 5.394], [7.56, 7.611, 9.393], [6.677, 8.81, 7.309], [7.796, 9.5, 12.538], [1.114, 0.074, 5.847], [10.056, 5.0, 5.539], [2.691, 8.866, 8.1], [0.391, 0.531, 7.215], [1.089, 4.608, 11.626], [2.317, 3.527, 11.255], [0.072, 7.45, 7.514], [1.223, 1.496, 5.066], [10.163, 5.77, 9.682], [0.572, 0.011, 12.801], [8.544, 4.627, 5.034], [2.602, 8.971, 9.745], [0.797, 4.043, 5.058], [1.658, 2.104, 11.577], [3.434, 2.932, 5.35], [7.114, 10.072, 9.866], [5.918, 7.465, 6.828], [4.088, 4.281, 7.449], [10.306, 6.548, 5.056], [4.421, 5.973, 13.058], [8.363, 1.619, 7.4], [0.286, 5.98, 8.195], [9.449, 3.411, 10.637], [2.669, 10.062, 5.9], [7.339, 5.354, 11.897], [9.507, 0.617, 8.023], [7.537, 9.067, 8.655], [5.611, 6.534, 8.12], [2.092, 7.518, 5.887], [8.942, 9.605, 8.127], [4.738, 3.371, 6.253], [7.995, 1.42, 11.552], [9.644, 1.183, 9.523], [7.131, 2.637, 7.79], [1.788, 3.089, 7.312], [8.987, 5.389, 12.097], [5.706, 2.26, 7.023], [6.842, 6.506, 5.891], [3.663, 3.738, 12.111], [4.112, 9.49, 10.219], [8.557, 2.151, 10.248], [4.78, 4.342, 13.15], [5.114, 6.938, 10.581], [6.389, 4.228, 12.608], [2.052, 7.693, 10.459], [4.736, 8.556, 12.636], [1.693, 10.3, 10.259], [1.673, 0.474, 11.768], [10.101, 4.815, 10.998], [1.808, 2.898, 5.674], [3.081, 8.616, 6.534], [10.115, 8.348, 20.647], [2.069, 9.027, 24.962], [8.51, 1.078, 18.617], [5.569, 9.025, 24.957], [10.293, 4.061, 19.283], [0.339, 10.213, 20.452], [0.27, 9.916, 18.512], [3.82, 2.628, 24.524], [1.946, 5.024, 21.29], [3.916, 9.288, 20.72], [8.396, 7.484, 17.838], [9.043, 4.067, 17.087], [3.822, 4.097, 23.133], [7.321, 4.096, 23.142], [7.312, 4.188, 20.837], [2.078, 6.584, 24.906], [2.482, 7.581, 20.546], [0.319, 4.1, 23.145], [7.319, 2.623, 24.528], [2.195, 10.283, 21.28], [9.038, 0.1, 21.304], [9.069, 6.583, 24.913], [3.787, 5.95, 20.756], [10.491, 3.291, 21.114], [3.623, 9.445, 18.82], [7.438, 5.568, 19.33], [3.647, 5.648, 18.849], [2.073, 3.776, 24.953], [7.323, 1.371, 22.942], [6.641, 7.563, 19.027], [3.828, 6.626, 22.947], [0.312, 1.374, 22.947], [2.544, 7.598, 16.406], [5.572, 5.215, 23.43], [0.317, 9.346, 23.148], [7.322, 6.624, 22.951], [5.388, 7.476, 17.579], [3.818, 9.345, 23.141], [9.067, 3.775, 24.961], [10.019, 2.431, 18.068], [0.578, 6.725, 20.721], [3.821, 7.877, 24.534], [3.41, 7.548, 18.032], [0.319, 7.879, 24.541], [9.069, 5.216, 23.437], [5.107, 7.585, 20.44], [5.571, 1.332, 24.894], [7.32, 7.876, 24.538], [3.818, 1.371, 22.942], [8.673, 2.662, 21.133], [7.322, 9.343, 23.143], [5.571, 6.581, 24.907], [8.916, 9.591, 17.924], [0.318, 2.628, 24.532], [5.52, 10.497, 21.181], [5.57, 10.459, 23.424], [0.321, 6.626, 22.956], [9.067, 9.027, 24.966], [2.068, 10.463, 23.43], [5.567, 3.774, 24.954], [9.24, 5.603, 18.285], [8.842, 9.937, 16.104], [6.478, 2.632, 19.954], [9.323, 5.182, 21.313], [2.068, 1.336, 24.898], [9.068, 10.463, 23.431], [7.38, 0.849, 20.437], [2.072, 5.216, 23.431], [0.436, 6.469, 18.764], [9.066, 1.333, 24.904], [7.202, 9.472, 19.244], [5.494, 4.948, 21.316], [5.908, 3.928, 16.996], [3.578, 2.359, 20.071], [6.453, 8.739, 15.007], [0.801, 2.195, 16.758], [2.505, 0.19, 15.679], [10.442, 8.22, 14.378], [0.562, 1.776, 19.935], [4.602, 3.776, 14.6], [9.941, 8.474, 10.92], [9.155, 1.709, 14.181], [6.801, 6.778, 12.508], [1.939, 4.738, 15.396]]}, "structure_after_r2SCAN": {"cell_angstrom": [10.5, 10.5, 30.0], "elements": "O Si O Si O O Si Si O Si O Si O O O O Si O O O O Si Si O O O Si O O O O O Si O O O O Si O O O O Si O O Si Si Si O O O Si O O Si O O O O O O Si Si O O O O O Si Si Si Si O O O O O Hf O Hf O Hf O O O O Hf O O O Hf O O O Hf Hf O O O O O Hf O O O Hf O O O O O Hf Hf Hf Hf Hf Hf O O Hf O O O O Hf Hf O Hf O O Hf O Hf O O O O Hf Hf Hf O O O O Cs Cs Cs O Cs Cs O O Cs Cs O Cs", "tags": "110001111000001110101000011001101010100010010100000011001001111111111100121211121111221212211211111221221222122112122122212212122222111122121211111111111111", "positions_angstrom": [[3.138, 0.105, 12.442], [7.152, 10.544, 11.453], [5.775, 4.204, 5.295], [0.482, 7.724, 5.939], [7.397, 4.171, 7.305], [2.782, 3.695, 9.705], [4.404, 9.92, 11.727], [5.326, 7.168, 12.257], [5.611, 0.493, 11.789], [7.151, 4.893, 5.858], [1.87, 5.605, 8.174], [2.647, 4.184, 8.184], [4.549, 8.046, 6.196], [10.038, 4.964, 7.17], [7.239, 2.59, 9.397], [7.07, 5.309, 10.271], [6.321, 6.579, 9.572], [0.224, 9.252, 5.394], [7.566, 7.626, 9.403], [6.677, 8.81, 7.309], [7.696, 9.536, 12.512], [1.114, 0.074, 5.847], [10.056, 5.0, 5.539], [2.691, 8.866, 8.1], [0.391, 0.531, 7.215], [1.1, 4.616, 11.611], [2.37, 3.582, 11.254], [0.072, 7.45, 7.514], [1.223, 1.496, 5.066], [10.155, 5.792, 9.677], [0.524, 0.137, 12.712], [8.544, 4.627, 5.034], [2.623, 8.956, 9.739], [0.797, 4.043, 5.058], [1.759, 2.14, 11.57], [3.434, 2.932, 5.35], [7.108, 10.108, 9.838], [5.918, 7.465, 6.828], [4.088, 4.281, 7.449], [10.306, 6.548, 5.056], [4.547, 6.051, 13.142], [8.363, 1.619, 7.4], [0.286, 5.98, 8.195], [9.499, 3.406, 10.584], [2.669, 10.062, 5.9], [7.373, 5.375, 11.877], [9.507, 0.617, 8.023], [7.537, 9.067, 8.655], [5.611, 6.534, 8.12], [2.092, 7.518, 5.887], [8.942, 9.605, 8.127], [4.738, 3.371, 6.253], [8.011, 1.454, 11.556], [9.648, 1.169, 9.526], [7.131, 2.637, 7.79], [1.788, 3.089, 7.312], [9.016, 5.351, 12.081], [5.706, 2.26, 7.023], [6.842, 6.506, 5.891], [3.686, 3.858, 12.139], [4.134, 9.47, 10.214], [8.571, 2.157, 10.231], [4.836, 4.398, 13.174], [5.179, 6.976, 10.651], [6.426, 4.255, 12.6], [2.083, 7.678, 10.445], [4.842, 8.637, 12.678], [1.724, 10.309, 10.23], [1.692, 0.504, 11.72], [10.121, 4.818, 10.964], [1.808, 2.898, 5.674], [3.081, 8.616, 6.534], [10.516, 9.663, 20.369], [2.415, 10.34, 24.673], [8.784, 2.412, 18.353], [5.916, 10.338, 24.669], [10.564, 5.374, 18.989], [0.667, 11.534, 20.126], [0.53, 11.251, 18.184], [4.166, 3.94, 24.235], [2.28, 6.298, 20.998], [4.255, 10.574, 20.449], [8.746, 8.814, 17.592], [9.349, 5.421, 16.763], [4.168, 5.41, 22.844], [7.668, 5.409, 22.853], [7.658, 5.487, 20.548], [2.424, 7.897, 24.618], [2.854, 8.835, 20.231], [0.665, 5.413, 22.856], [7.665, 3.936, 24.24], [2.519, 11.566, 20.976], [9.384, 1.413, 21.005], [9.415, 7.896, 24.624], [4.139, 7.196, 20.479], [10.851, 4.612, 20.822], [3.98, 10.743, 18.552], [7.793, 6.871, 19.053], [4.044, 6.869, 18.582], [2.419, 5.088, 24.665], [7.67, 2.684, 22.654], [6.994, 8.85, 18.782], [4.174, 7.938, 22.659], [0.658, 2.687, 22.658], [2.984, 8.753, 16.176], [5.918, 6.527, 23.141], [0.663, 10.658, 22.859], [7.669, 7.936, 22.662], [5.774, 8.769, 17.312], [4.164, 10.658, 22.852], [9.414, 5.087, 24.673], [10.272, 3.757, 17.771], [0.927, 8.018, 20.43], [4.167, 9.189, 24.246], [3.793, 8.795, 17.811], [0.665, 9.192, 24.253], [9.416, 6.528, 23.149], [5.44, 8.866, 20.156], [5.917, 2.644, 24.605], [7.666, 9.188, 24.249], [4.165, 2.683, 22.653], [9.032, 3.987, 20.888], [7.668, 10.656, 22.855], [5.917, 7.894, 24.619], [9.146, 10.929, 17.645], [0.664, 3.94, 24.243], [5.858, 11.789, 20.915], [5.917, 11.772, 23.136], [0.668, 7.939, 22.667], [9.414, 10.339, 24.677], [2.414, 11.775, 23.142], [5.913, 5.086, 24.666], [9.577, 6.925, 17.989], [8.901, 11.232, 15.837], [6.801, 3.94, 19.696], [9.687, 6.514, 21.028], [2.414, 2.648, 24.61], [9.414, 11.776, 23.143], [7.701, 2.162, 20.183], [2.419, 6.529, 23.143], [0.785, 7.765, 18.484], [9.412, 2.645, 24.616], [7.508, 10.773, 19.008], [5.865, 6.267, 21.047], [6.215, 5.515, 16.427], [3.878, 3.517, 19.211], [6.047, 10.739, 14.864], [1.046, 3.462, 16.477], [2.272, 1.065, 15.402], [9.596, 8.795, 14.394], [0.891, 3.106, 19.625], [4.698, 3.831, 14.63], [9.986, 8.49, 10.932], [9.7, 2.549, 13.794], [6.917, 6.803, 12.529], [2.215, 5.942, 15.123]]}, "run_times": ["melt and quench of 2 cells with the learned potential PET-MAD, 64 runs (156 atoms): 2,062 to 5,764 s each on 4 vCPUs (AMD EPYC, Intel Xeon).", "r²SCAN relaxation, 125 runs (156 atoms): 145 to 1,074 s each on 16 vCPUs (AMD EPYC, Intel Xeon).", "HSE06 single point, 4 runs (156 atoms): 440 to 993 s each on 16 vCPUs (AMD EPYC, Intel Xeon)."]}